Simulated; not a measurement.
{"formula": "CaCo2Si2N", "space_group": "I4/mmm", "property": "plasma frequency and Fermi velocity", "method": {"name": "r²SCAN", "program": "The DFT code and BoltzTraP2 26.3.1", "known_error": "In our tests on 28 metals, its plasma frequencies missed the measured ones by 13% in the median and were mostly too high, most of all in the magnets Fe and FeSn, at 1.7 and 2.6 times the measured."}, "notes": ["BoltzTraP2 interpolated the bands from 4350 irreducible k-points. The sums over the Fermi surface are at 300 K, without spin–orbit coupling. The plasma frequency is Drude's, unscreened. All electrons are taken to have one mean free path λ, which isn't calculated. Correlations that make electrons heavier are left out.", "These are the figures of the magnetic order that is given, and can change much with that order."], "caution": "The crystal's structure or ground state is in some doubt; see the notes after the results.", "values": {"plasma_frequency_eV": 3.25, "rms_fermi_velocity_1e5_m_per_s": 3.21, "resistivity_times_mean_free_path_1e-16_ohm_m2": 17.1, "lowest_plasma_frequency_eV": 2.82, "highest_plasma_frequency_eV": 3.44, "resistivity_times_mean_free_path_along_best_axis_1e-16_ohm_m2": 14.5, "resistivity_times_mean_free_path_along_worst_axis_1e-16_ohm_m2": 26.7, "spin_polarisation_of_current_percent": 12}, "structure": {"cell": {"a": 3.711, "c": 11.766}, "sites": [["Ca", "2a", 0, 0, 0], ["Co", "4d", 0, 0.5, 0.25], ["Si", "4e", 0, 0, 0.3533], ["N", "2b", 0, 0, 0.5]], "relaxed_in": "r²SCAN", "starting_structure": "a calculated one, made by putting other elements into a structure from the Materials Project or the Crystallography Open Database and relaxing it with the learned potential PET-OMat"}, "ground_state": {"method": "r²SCAN", "program": "dft", "energy_above_hull_meV_per_atom": 61, "magnetic_order": "ferromagnetic", "kind_of_order_is_decided_in_this_method": false}, "notes_on_the_results": {"notes": ["The plasma frequency is 3.44 eV in the ab plane and 2.82 along c, with a root mean square of 3.25.", "The resistivity times λ is 14.5 × 10⁻¹⁶ Ω m² in the ab plane and 26.7 along c, with a harmonic mean of 17.1.", "The mean plasma frequency is 2.43 eV for the majority spin and 2.15 eV for the minority spin, which add in squares. In these sums the two spins have 0.22 and 0.31 states per eV and atom, with root-mean-square velocities of 3.70 and 2.80 × 10⁵ m/s. With one relaxation time, the current's spin polarisation is 12%, in favour of the majority spin.", "The remaining notes are on the crystal's structure and ground state.", "The magnetic order is undecided, since the lowest states are too close to rank with confidence. DFT often gives a metal weak moments that the real one lacks, so this one's may not be real."]}, "run_times": {"this_property": ["r²SCAN single point with band energies (6 atoms, 1,200 k-points, bands at 100 k-points, spin-polarised): 27 s on 4 vCPUs (AMD EPYC).", "r²SCAN single point with band energies, 12 runs (6 atoms, 1,200 k-points, spin-polarised): from 12 s (bands at 244 k-points) to 18 s (bands at 1,088 k-points) on 16 vCPUs (AMD EPYC), summing to 3.0 min.", "BoltzTraP2, band interpolation and Boltzmann transport, 4 runs (6 atoms, 7 bands): from 7 s (100 irreducible k-points) to 27 s (1,624 irreducible k-points) on 4 vCPUs (AMD EPYC), summing to 52 s.", "BoltzTraP2, band interpolation and Boltzmann transport (6 atoms, 7 bands, 4,350 irreducible k-points): 85 s on 32 vCPUs (AMD EPYC).", "Together these used 98 vCPU-minutes."]}}